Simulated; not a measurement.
{"formula": "Th7Ir3", "space_group": "P6_3mc", "property": "electric field gradients and quadrupole couplings", "method": {"name": "r²SCAN", "program": "dft", "known_error": "These runs use's own PAW data, which differ from the ground state's."}, "notes": ["The gradients are for atoms at rest. Vzz is the tensor's principal value of largest size. A coupling is the size of eQVzz/h, for the isotope's tabulated quadrupole moment Q (Stone, IAEA, INDC(NDS)-0833, 2021). A site's number counts its element's sites in the structure's order.", "Spin–orbit coupling is left out, which can move the gradients at and beside Th and Ir. In our tests it moved some heavy elements' by next to nothing, and Bi's in Bi₂Se₃ by over half.", "We haven't compared a gradient at Th1, Th2 and Th3 with measurement, so the known error doesn't cover it."], "values": {"sites": {"Th1": {"Vzz_1e21_V_per_m2": -7.57, "asymmetry": 0.0, "isotope": "229Th", "quadrupole_coupling_size_MHz": 569, "highest_NQR_line_MHz": 171}, "Th2": {"Vzz_1e21_V_per_m2": 22.8, "asymmetry": 0.11, "isotope": "229Th", "quadrupole_coupling_size_MHz": 1714, "highest_NQR_line_MHz": 513}, "Th3": {"Vzz_1e21_V_per_m2": 21.3, "asymmetry": 0.41, "isotope": "229Th", "quadrupole_coupling_size_MHz": 1600, "highest_NQR_line_MHz": 465}, "Ir": {"Vzz_1e21_V_per_m2": 24.1, "asymmetry": 0.55, "Vzz_axis": "at 49° to its shortest bond (to Th)", "isotope": "191Ir", "quadrupole_coupling_size_MHz": 475, "highest_NQR_line_MHz": 249}}}, "structure": {"cell": {"a": 10.056, "c": 6.332}, "sites": [["Th", "2b", "1/3", "2/3", 0], ["Th", "6c", 0.1279, 0.8721, 0.1917], ["Th", "6c", 0.4577, 0.5423, 0.4896], ["Ir", "6c", 0.1872, 0.8128, 0.7468]], "relaxed_in": "r²SCAN", "starting_structure": "a calculated one from the Materials Project"}, "ground_state": {"method": "r²SCAN", "program": "dft", "energy_above_hull_meV_per_atom": 0, "magnetic_order": "none"}, "notes_on_the_results": {"notes": ["By Löwdin's projections in the DFT code, Ir's d orbitals hold 7.93 electrons, and dxy + dx²−y² − (dxz + dyz)/2 − dz² is +0.02, with z along the axis of Vzz. These counts move charge from anions to cations, so they compare only between sites with like neighbours, and to about 0.03 electron. A positive imbalance makes Vzz more positive, but uneven p orbitals, which aren't counted, often outweigh it.", "The gradient at Ir is less sure than the known error says.", "At Th1, Th2 and Th3, a coarser mesh of k-points may change the gradient by up to a quarter, or by 0.04 × 10²¹ V/m² where it is small."]}, "run_times": {"this_property": ["r²SCAN single point with electric field gradients (20 atoms, 490 k-points): 4.2 min on 16 vCPUs (Intel Xeon).", "r²SCAN single point with electric field gradients on a coarser k-mesh as a check (20 atoms, 200 k-points): 3.8 min on 4 vCPUs (Intel Xeon).", "r²SCAN single point (20 atoms, 200 k-points): 41 s on 16 vCPUs (AMD EPYC).", "Together these used 93 vCPU-minutes."]}}